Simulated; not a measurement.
{"formula": "Nb2V3Cr", "space_group": "R-3m", "property": "surface energy and work function", "of": {"face": "(0 1 -1 2)", "terminations": ["Nb, with 2 V at 0.88 Å beneath it as cut", "VCr, with Nb at 0.88 Å beneath it as cut"]}, "method": {"name": "r²SCAN on a slab", "program": "dft", "known_error": "In our r²SCAN tests, work functions were 0.2 eV too low on average and up to 0.7 (37 faces of 16 crystals), and five elements' mean surface energies within 21% of measurement; compounds' are untested."}, "notes": ["The slab has no spin, so any moment that Cr would take up at the face is left out.", "The surface stress is rough: in our test on one face of a metal, it went from 0.8 to 1.9 N/m with the mesh and the thickness.", "The cut breaks 27.9 Nb–V (2.90 to 2.94 Å), 12.0 Nb–Cr (2.96 Å), 8.0 Nb–Nb (3.01 to 3.09 Å), 8.0 V–Cr (2.48 Å) and 8.0 V–V (2.53 Å) bonds per nm², for the two new faces together.", "The slab's two sides differ, so its energy and stress are their means, and any pair of numbers is in the order of the terminations.", "The slab is bare and stoichiometric. A learned potential (PET-OMat) chose its cut and starting positions, from which r²SCAN relaxed it, with its middle held. A reconstruction may have been missed, and no other thickness was tried."], "structure": {"cell": {"a": 5.054, "c": 12.02}, "sites": [["Nb", "6c", 0, 0, 0.375], ["V", "9d", 0.5, 0, 0.5], ["Cr", "3a", 0, 0, 0]], "relaxed_in": "r²SCAN", "starting_structure": "a calculated one from the Alexandria database", "slab": {"atoms": 24, "thickness_A": 14.2, "surface_cell": {"a": 4.96, "b": 5.05, "gamma": 90.0}}}, "values": {"mean_surface_energy_J_per_m2": 3.08, "work_function_eV": [3.81, 3.7], "mean_tensile_surface_stress_averaged_over_directions_N_per_m": 2.5, "outer_atoms_move_out_from_slab_middle_A": [{"Nb": -0.29}, {"V": 0.03, "Cr": -0.13}]}, "ground_state": {"method": "r²SCAN", "program": "dft", "energy_above_hull_meV_per_atom": 0, "magnetic_order": "none"}, "notes_on_the_results": {"notes": ["Relaxing forms new V–Cr bonds of 1.80 Å in place of severed ones.", "Another cut of this face gives 3.12 J/m²."]}, "run_times": {"this_property": ["The learned potential PET-OMat, first guess at the structure, which DFT may not use (6 atoms): 10 s on 4 vCPUs (AMD EPYC).", "The learned potential PET-OMat, screening and relaxations of candidate slabs, 4 runs (at most 112 atoms): from 50 s (1 face) to 4.0 min (12 faces) on 16 vCPUs (AMD EPYC), summing to 6.8 min.", "r²SCAN relaxation in a fixed cell, 4 runs (cell with vacuum): from 48 s (24 atoms, 64 k-points, 5 steps) to 4.9 min (48 atoms, 32 k-points, 10 steps) on 16 vCPUs (Intel Xeon), summing to 9.1 min.", "r²SCAN single point, 5 runs: from 58 s (24 atoms, 121 k-points, cell with vacuum) to 3.0 min (48 atoms, 66 k-points, cell with vacuum) on 16 vCPUs (Intel Xeon), summing to 8.1 min.", "r²SCAN single point, 3 runs (6 atoms): from 66 s (1,936 k-points) to 2.4 min (2,299 k-points) on 4 vCPUs (Intel Xeon), summing to 4.6 min.", "Together these used 6.7 vCPU-hours.", "These runs were for 4 cuts of its faces together."]}}